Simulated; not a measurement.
{"formula": "LuGa(BO3)2", "space_group": "R-3", "property": "band gap", "method": {"name": "HSE06, without phonons or spin–orbit coupling, but for the values that name the coupling", "program": "dft"}, "notes": ["Coordinates of k are in the reciprocal axes of the conventional cell."], "values": {"band_gap_eV": 6.88, "gap_type": "indirect", "valence_top_at": "zone-boundary point k = (0.5, 0, 0.5)", "conduction_bottom_at": "Γ", "least_direct_gap_eV": 7.07, "least_direct_gap_at": "Γ", "band_gap_with_spin_orbit_eV": 6.85}, "structure": {"cell": {"a": 4.729, "c": 15.267}, "sites": [["Lu", "3a", 0, 0, 0], ["Ga", "3b", 0, 0, 0.5], ["B", "6c", 0, 0, 0.2407], ["O", "18f", 0.0256, 0.303, 0.2436]], "relaxed_in": "r²SCAN", "starting_structure": "a calculated one, made by putting other elements into a structure from the Materials Project or the Crystallography Open Database and relaxing it with the learned potential PET-OMat"}, "ground_state": {"method": "r²SCAN", "program": "dft", "energy_above_hull_meV_per_atom": 4, "band_gap_eV": 5.64, "magnetic_order": "none"}, "notes_on_the_results": {"notes": ["The gap with spin–orbit coupling is HSE06's, less the 0.03 eV that the coupling takes from the gap in r²SCAN on this structure."], "on_the_method": {"known_error": "In our tests on 19 crystals other than halides to which it gave over 6 eV, HSE06 missed the measured gap, mostly an edge of absorption, by 0.65 eV on average, and was usually too narrow."}}, "run_times": {"this_property": ["HSE06 single point (10 atoms, 4×4×4 k-mesh): 7 s on 16 vCPUs (AMD EPYC).", "r²SCAN+SOC single point with band energies (10 atoms, 100 k-points, with a search for the band edges over many further k-points): 5 s on 16 vCPUs (AMD EPYC).", "Together these used 3.2 vCPU-minutes.", "Of these, the runs added for a study of the band edges with spin–orbit coupling (methods run: r²SCAN+SOC) used 80 vCPU-seconds.", "A calculation may also rest on runs that weren't added for it."]}}